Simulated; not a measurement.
{"formula": "KNa4BiO5", "space_group": "C2/m", "property": "relaxed structure and formation energy", "method": {"name": "r²SCAN", "program": "dft", "known_error": "On oxides and halides in our tests, it missed measured formation enthalpies by 0.07 eV per atom and volumes by 1% on average. Its competing phases and elements may have used any of our builds. Put on one zero, their energies agreed within 0.13 meV per atom in nine of ten, but about one magnetic run in fifty ended in another state."}, "notes": ["A learned potential took the relaxation's first steps, and DFT finished it. No distortion of lower symmetry was looked for, except any that an order of spins or orbitals brings, so the crystal may be unstable against one.", "The values with spin–orbit coupling rest on a further run, with no atom moved. All the others leave it out. In our tests on four compounds of Pb, formation energies lay 0.12 eV per atom below measured enthalpies on average without the coupling, and 0.03 below with it.", "The hull is built from a list of measured and predicted phases of these elements, in the same method. Most of those were relaxed by a learned potential and then loosely by DFT, which in a few left the potential's cell as it was.", "Without spin–orbit coupling, which lowers free atoms of Tl, Pb, Bi and Po, the cohesive energy is too high.", "A label such as Na1 counts that element's sites, in the structure's order.", "The formation energy is relative to bcc K, bcc Na, rhombohedral Bi and O₂ molecules.", "Our list of phases has no other structure of this formula, so none was compared.", "The gap in r²SCAN is typically 20 to 30% too narrow, by our tests."], "values": {"formation_energy_eV_per_atom": -1.455, "energy_above_hull_meV_per_atom": 36, "cohesive_energy_eV_per_atom": 3.42, "band_gap_eV": 1.31, "gap_is_direct": false, "least_direct_gap_eV": 1.61, "density_g_per_cm3": 4.09, "volume_Å3_per_atom": 15.51, "magnetic_order": "none", "formation_energy_with_spin_orbit_eV_per_atom": -1.413, "band_gap_with_spin_orbit_eV": 1.33, "least_direct_gap_with_spin_orbit_eV": 1.63, "dimensions_of_bonding": 3, "is_polar": false, "nearest_neighbours_Å": {"Bi–O": 2.1, "Na–O": 2.29, "K–O": 2.57}, "neighbours": {"K": "4 O (2 at 2.57 and 2 at 2.64 Å) [KO₄ square, angles 70 to 110°]", "Na1": "4 O (2 at 2.29, 1 at 2.35 and 1 at 2.41 Å) [NaO₄, all to one side, with angles of 82, 99, 104 and 159°]", "Na2": "5 O at 2.30 to 2.43 Å [distorted NaO₅ square pyramid]", "Bi": "6 O (2 at 2.10, 2 at 2.13 and 2 at 2.26 Å) [BiO₆ octahedron]", "O1": "2 Bi at 2.26 Å and 4 Na (2 at 2.41 and 2 at 2.43 Å)", "O2": "1 Bi at 2.10 Å, 4 Na (2 at 2.30, 1 at 2.34 and 1 at 2.35 Å) and 1 K at 2.57 Å", "O3": "1 Bi at 2.13 Å, 3 Na (2 at 2.29 and 1 at 2.37 Å) and 1 K at 2.64 Å"}, "shortest_distances_of_other_pairs_Å": {"Na–Na": 2.92, "Na–Bi": 3.3, "K–Na": 3.34, "K–Bi": 3.61}, "lowest_mixture_of_other_formulas": [{"formula": "Na5BiO5", "space_group": "C2/m", "share_of_atoms": 0.8, "formation_energy_eV_per_atom": -1.508, "structure_is_from": "the Materials Project"}, {"formula": "K5BiO5", "space_group": "C2/c", "share_of_atoms": 0.2, "formation_energy_eV_per_atom": -1.421, "structure_is_by_analogy": true}], "energy_above_that_mixture_meV_per_atom": 36}, "structure": {"cell": {"a": 10.932, "b": 4.513, "c": 7.228, "beta": 106.86}, "sites": [["K", "2a", 0, 0, 0], ["Na", "4i", 0.3138, 0, 0.222], ["Na", "4i", 0.3179, 0, 0.628], ["Bi", "2c", 0, 0, 0.5], ["O", "2d", 0, 0.5, 0.5], ["O", "4i", 0.1405, 0, 0.3538], ["O", "4i", 0.1471, 0, 0.7675]], "relaxed_in": "r²SCAN", "before_relaxation": {"source": "a calculated one, made by putting other elements into a structure from the Materials Project or the Crystallography Open Database and relaxing it with the learned potential PET-OMat", "space_group": "C2/m", "cell": {"a": 11.129, "b": 4.579, "c": 7.3, "beta": 106.6}, "sites": [["K", "2a", 0, 0, 0], ["Na", "4i", 0.3155, 0, 0.221], ["Na", "4i", 0.317, 0, 0.6282], ["Bi", "2c", 0, 0, 0.5], ["O", "2d", 0, 0.5, 0.5], ["O", "4i", 0.1409, 0, 0.3518], ["O", "4i", 0.147, 0, 0.7695]]}}, "notes_on_the_results": {"notes": ["Through its 4 O, Na1 shares edges with 3 Na and 2 Bi, and corners with 4 Na (Na–O–Na 106 to 180°) and 1 Bi. Through its 5 O, Na2 shares edges with 5 Na and 3 Bi, and corners with 4 Na (Na–O–Na 106 to 180°). Through its 6 O, Bi shares edges with 10 Na, and corners with 2 Na and 2 Bi (Bi–O–Bi 180°). That count leaves out K.", "No moments survive from a start with parallel spins.", "The band gap is indirect, from the zone-boundary point k = (1, 0, −0.5) to Γ. The least direct gap lies at Γ. Here k is in the reciprocal axes of the conventional cell."]}, "run_times": {"relaxation_and_ground_state": ["r²SCAN single point, 3 runs (11 atoms): from 7 s (36 k-points) to 21 s (240 k-points) on 4 vCPUs (Intel Xeon), summing to 44 s.", "r²SCAN relaxation (11 atoms, 50 k-points, 7 steps): 17 s on 4 vCPUs (Intel Xeon).", "r²SCAN single point with band energies, 2 runs (11 atoms, 50 k-points): 10 s (bands at 10 k-points) and 21 s (bands at 87 k-points) on 4 vCPUs (Intel Xeon).", "r²SCAN+SOC single point with band energies (11 atoms, 36 k-points, bands at 12 k-points): 6 s on 16 vCPUs (Intel Xeon).", "Together these used 7.7 vCPU-minutes."]}}